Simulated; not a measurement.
{"formula": "KTl2MoCl6", "space_group": "R-3m", "property": "Bader charges", "method": {"name": "r²SCAN+U+rVV10 (U = 2.7 eV on Mo), with Bader's analysis of the density", "program": "our DFT code", "known_error": "In our tests on over 100 crystals, our DFT code's and VASP's mean charges of an element differed by 0.01 e in the median, and by about 0.3 e at most, in perchlorates, where our DFT code's match a calculation with all the electrons."}, "notes": ["A Bader charge is not an oxidation state: in a salt it's usually smaller, and in an alloy it also counts how the atoms share the space.", "Our own script averages the atoms' charges, and gives any maximum of the density on a bond between two like atoms of a non-metal or metalloid to those atoms.", "The values leave out spin–orbit coupling.", "The remaining notes are on the crystal's structure and ground state.", "r²SCAN+U+rVV10 can choose the wrong magnetic order, or give one to a crystal that really has none."], "caution": "The crystal's structure or ground state is in some doubt; see the notes after the results.", "structure": {"cell": {"a": 7.077, "c": 44.393}, "sites": [["K", "6c", 0, 0, 0.0846], ["Tl", "6c", 0, 0, 0.1875], ["Tl", "6c", 0, 0, 0.354], ["Mo", "3a", 0, 0, 0], ["Mo", "3b", 0, 0, 0.5], ["Cl", "18h", 0.1641, 0.8359, 0.5319], ["Cl", "18h", 0.1648, 0.8352, 0.9679]], "relaxed_in": "r²SCAN+U+rVV10 (U = 2.7 eV on Mo)", "starting_structure": "a calculated one from the Alexandria database"}, "values": {"mean_charges_e": {"K": 0.87, "Tl": 0.77, "Mo": 1.74, "Cl": -0.69}, "mean_basin_volumes_Å3": {"K": 21.1, "Tl": 32.6, "Mo": 13.7, "Cl": 30.1}}, "ground_state": {"method": "r²SCAN+U+rVV10", "program": "our DFT code", "energy_above_hull_meV_per_atom": 24, "magnetic_order": "antiferromagnetic"}, "notes_on_the_results": {"notes": ["The basins leave out 13% of the cell, where the density is under 0.001 electrons per bohr³.", "The remaining notes are on the crystal's structure and ground state.", "The gap in r²SCAN+U+rVV10 may be too narrow, but a U on Mo or W can also open a gap in a crystal that is really a metal."]}, "run_times": {"this_property": ["Our DFT code, r²SCAN+U+rVV10 single point with Bader charges (40 atoms, 50 k-points, spin-polarised): 5.4 min on 16 vCPUs (Intel Xeon)."]}}